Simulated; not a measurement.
{"what": "the Ti 2p and C 1s XPS lines at a defect", "defect": "interstitial H", "place": "4.1 Å inside the electrode from interface 1", "stack": "monoclinic HfO₂(001) between Ti₃AlC(001) electrodes", "series": ["XPS lines: Interstitial H, in a stack of monoclinic HfO₂(001) between Ti₃AlC(001) electrodes, by its depth", "XPS lines: Interstitial H inside the electrode, for monoclinic HfO₂ between electrodes, by the electrode"], "model": "The clean cell has 276 atoms and an area of 132 Å², with sides of 11.5 and 11.6 Å. It repeats the electrode and the oxide with no vacuum, so it's a shorted capacitor with two interfaces, whose outer planes of metal are 18.8 Å apart. The electrode is 5 atomic planes of cubic antiperovskite Ti₃AlC(001), ending in its planes of Ti and Al, as a stand-in for TiAlC. It's strained by −1.7% and −3.0% in the plane, to fit the oxide, which has r²SCAN's lattice. The oxide has its exact formula, with no further oxygen for the electrode. From interface 1 to 2, its planes of 10 cations have 10, 20, 20, 20, 20, 20 and 10 O atoms before, between and after them. The learned potential PET-MAD annealed its faces from 2200 K, with springs that kept the electrode whole and the layers from mixing. r²SCAN took the lowest of 2 such stacks, tried 14 local disturbances on it (none of the last round lowered it by over 0.06 eV), and relaxed its atoms and period. It is one model, and a real interface has many structures.", "method": "XPS binding energies by ΔSCF in VASP 6.6.1, with plane waves to 420 eV and PAW potentials, in the meta-GGA r²SCAN, the meta-GGA LAK and the GGA PBEsol, each self-consistent. A binding energy is the total energy with one core electron taken from one atom, less the ground state's, with the atoms held. The valence electrons relax about the hole. The hole is spherical and has no spin, and the other core electrons are frozen, so there are no multiplets, spin–orbit splittings, satellites or widths. The structures were relaxed beforehand in our DFT code's r²SCAN. The runs have the one k-point (¼, ¼, 0), 0.2 eV of Gaussian smearing and no spin. The electron goes to the Fermi level, so the cell stays neutral. The hole's periodic images are removed by this study's own model of a Gaussian charge between grounded plates, with the oxide's calculated optical permittivity. The metal's electrons screen the hole, partly on its own atom, whose gain is counted in the bands within about 1 eV of the Fermi level. Holes are made only in the metal and within about 5.5 Å of it, since in so small a cell a further one and its images can pull the oxide's conduction band down to the Fermi level. The defect has the lowest form that a search found near its site, from starts that were built by rule or proposed by learned potentials. It's named as it was built, and its bonds show what it became. Only a few of the added and near atoms have a hole. Most near ones were picked for a bond to an added atom or for the largest change of their potential in our DFT code, so they aren't typical. The Fermi level sets its charge. Its own images are removed by that model too, with the static permittivity and a charge that is fitted to the far atoms' levels. The PAW files are Al_GW, C, H, Hf_sv_GW, O and Ti_sv. Where mixing didn't settle, a run went on by direct minimisation, and any error from FEXCP is that first try's.", "known_errors": "Against measurements, this study's HSE06 values (r²SCAN's at metals) were off on average by 0.32 eV (28.4%) in 55 shifts of atoms at interfaces or defects (with the right sign in 50 of the 51 of 0.3 eV or more), 0.33 eV (12.1%) in 16 shifts between layers (with the right sign in 16 of the 16 of 0.3 eV or more) and 0.42 eV (42% of a typical shift of 1 eV) in 38 lines counted from another element's or from a metal's Fermi level. Our marks are 25% with nine right signs in ten for each of the first two groups, and 0.5 eV for the third. By those, the first misses. Without GeO₂'s values, whose miss led us to change Ge's PAW file, the first group was 0.29 eV (26.6%) off, and the first misses. 49 more measured values have no calculated one. A measured peak's assignment to a bonding is itself often inferred, and some were measured on another shell, as Ga's and Ge's 3d. As a test of the frozen core, HSE06's shifts between gas molecules were set against all-electron ΔSCF in PySCF: Ti 2p was, in one shift, 0.29 eV (7%) too large; C 1s was, on average over 6 shifts, 0.09 eV (2%) off, mostly too large. The oxide's binding energies include this model's interface dipole, and are probably too high: against 18 measurements, such stacks' barriers for electrons in our DFT code's HSE06 were 0.8 eV off on average (25%) with oxidised interfaces and 1.3 eV (42%) with stoichiometric ones, mostly too low. In r²SCAN, in two stacks on Ru, a 4 × 4 mesh of k-points lowered the metal's line by 0.12 to 0.13 eV, which can be most of a metal atom's shift, and six of the oxide's by up to 0.06 eV (6% of a shift of 1 eV). In four stacks, twice the area moved eight of the oxide's lines by −0.07 to +0.12 eV. It raised most those whose hole draws part of an electron into the oxide, as happens where the barrier is low. ", "notes": ["With spin, our DFT code's r²SCAN gives some of the clean stack's atoms moments of up to 0.7 μB, which these runs lack."], "conventions": "A shift is positive where the binding energy is higher, and counts from a layer's mean line in the clean stack: Ti 2p and C 1s from that of the electrode. A mean line is that of the layer's regular inner atoms, with their mean initial state and the mean screening of up to three of them. In the oxide they are those 3 to 5.5 Å from the metal, which screens them more than it would a thick film, and so unevenly that this zero is uncertain by a few tenths of an eV. A shift's initial-state part is that of the core's Kohn–Sham level in the ground state, and its final-state part is the rest, which comes from how the hole is screened. Each binding energy is calculated as a difference from the same line in a gas, and put on an absolute scale by the measured Ti 2p₃/₂ at 465.4 eV in TiCl₄ (as given in Kahk, Faraday Discuss., 236, 364, 2022) and C 1s at 290.91 eV in CH₄ (as given in Huang, J. Chem. Theory Comput., 20, 7990, 2024). A shift uses no measured value. Bader charges are our DFT code's, in r²SCAN, without the hole. Atoms keep their numbers in the clean stack. A depth counts from the plane that divides two layers, which an interface's own atoms can lie on either side of. Added atoms follow the last. A change is an atom's binding energy with the defect, less its own in the clean stack. Places in Å count from the defect's centre, with z across the layers.", "mean_lines_of_the_clean_stack": [{"line": "Ti 2p", "layer": "electrode", "inner_atoms": 10, "of_which_a_hole_counts_in_the_mean": 1, "shift_eV": "the zero", "Ti 2p₃/₂ binding energy from the Fermi level, eV": {"r²SCAN": 454.18, "LAK": 454.11, "PBEsol": 454.59}, "standard_deviation_of_their_initial_state_shifts_in_PBEsol_eV": 0.14}, {"line": "C 1s", "layer": "electrode", "inner_atoms": 16, "of_which_a_hole_counts_in_the_mean": 1, "shift_eV": "the zero", "C 1s binding energy from the Fermi level, eV": {"r²SCAN": 281.98, "LAK": 282.0, "PBEsol": 282.34}, "standard_deviation_of_their_initial_state_shifts_in_PBEsol_eV": 0.04}], "the_same_atoms_in_the_clean_stack": [{"atom": "Ti55", "place": "4.1 Å into the electrode from the electrode's outer plane at interface 2", "bonds_angstrom": {"C40": 2.101, "C80": 2.109, "Al47": 2.787, "Al56": 2.817, "Al54": 2.957, "Al53": 2.988}, "bader_charge": 1.22, "Ti 2p shift, eV": {"r²SCAN": 0.07, "LAK": 0.07, "PBEsol": 0.06}, "parts_of_PBEsol's_shift_eV": {"initial_state": 0.06, "final_state": 0.0}, "Ti 2p₃/₂ binding energy from the Fermi level, eV": {"r²SCAN": 454.24, "LAK": 454.18, "PBEsol": 454.65}}, {"atom": "C40", "place": "2.0 Å into the electrode from the electrode's outer plane at interface 2", "bonds_angstrom": {"Ti39": 2.025, "Ti27": 2.034, "Ti38": 2.043, "Ti19": 2.054, "Ti15": 2.101, "Ti55": 2.101}, "bader_charge": -2.29, "C 1s shift, eV": {"r²SCAN": 0.02, "LAK": 0.02, "PBEsol": 0.02}, "parts_of_PBEsol's_shift_eV": {"initial_state": 0.02, "final_state": 0.0}, "C 1s binding energy from the Fermi level, eV": {"r²SCAN": 282.0, "LAK": 282.02, "PBEsol": 282.37}}], "with_the_defect": [{"place": "4.1 Å into the electrode from the electrode's outer plane at interface 1", "new_bonds_angstrom": {"Ti27–H277": 2.21, "Ti41–H277": 2.04, "Ti55–H277": 2.03, "Ti67–H277": 2.06}, "atoms_with_a_hole": [{"atom": "Ti55", "which": "bonded to the added H", "place": "4.1 Å into the electrode from the electrode's outer plane at interface 2", "bonds_angstrom": {"H277": 2.029, "C40": 2.104, "C80": 2.112, "Al56": 2.803, "Al54": 2.96}, "bader_charge": 1.24, "Ti 2p shift, eV": {"r²SCAN": 0.04, "LAK": 0.03, "PBEsol": 0.04}, "parts_of_PBEsol's_shift_eV": {"initial_state": 0.05, "final_state": -0.01}, "Ti 2p₃/₂ binding energy from the Fermi level, eV": {"r²SCAN": 454.21, "LAK": 454.14, "PBEsol": 454.63}, "change_eV": {"r²SCAN": -0.03, "LAK": -0.04, "PBEsol": -0.02}, "parts_of_PBEsol's_change_eV": {"initial_state": -0.01, "final_state": -0.01}}, {"atom": "C40", "which": "2.9 Å from the defect's centre", "place": "2.0 Å into the electrode from the electrode's outer plane at interface 2", "bonds_angstrom": {"Ti39": 2.023, "Ti27": 2.029, "Ti38": 2.044, "Ti19": 2.057, "Ti15": 2.103, "Ti55": 2.104}, "bader_charge": -2.29, "C 1s shift, eV": {"r²SCAN": 0.04, "LAK": 0.04, "PBEsol": 0.05}, "parts_of_PBEsol's_shift_eV": {"initial_state": 0.05, "final_state": 0.0}, "C 1s binding energy from the Fermi level, eV": {"r²SCAN": 282.03, "LAK": 282.05, "PBEsol": 282.4}, "change_eV": {"r²SCAN": 0.03, "LAK": 0.02, "PBEsol": 0.03}, "parts_of_PBEsol's_change_eV": {"initial_state": 0.03, "final_state": 0.0}}], "near_atoms_angstrom": {"H277": [0.0, 0.0, 0.0], "Al47": [-1.37, -1.38, -0.01], "Ti55": [1.46, -1.41, -0.03], "Ti41": [-1.39, 1.49, -0.04], "Ti67": [0.09, 0.08, 2.06], "Ti27": [0.1, 0.1, -2.2], "Al53": [1.63, 1.65, -0.06], "C58": [-1.28, 1.56, 2.05], "C80": [1.54, -1.32, 2.08], "C18": [-1.28, 1.57, -2.12], "C40": [1.55, -1.31, -2.13], "Ti78": [2.98, 0.14, 1.9], "Ti68": [-2.73, 0.11, 2.24], "Ti19": [0.11, -2.77, -2.22], "Ti59": [0.09, -2.75, 2.29], "Ti28": [-2.74, 0.13, -2.32], "Ti57": [0.18, 2.99, 2.0]}, "PBEsol's initial-state changes of the near atoms' lines, with no hole, eV": {"Al47 2p": 0.31, "Ti55 2p": -0.01, "Ti41 2p": 0.0, "Ti67 2p": -0.03, "Ti27 2p": -0.03, "Al53 2p": 0.19, "C58 1s": 0.03, "C80 1s": 0.02, "C18 1s": 0.03, "C40 1s": 0.03, "Ti78 2p": 0.01, "Ti68 2p": 0.0, "Ti19 2p": 0.0, "Ti59 2p": 0.0, "Ti28 2p": 0.0, "Ti57 2p": 0.02}}], "agreement_of_the_functionals_on_the_changes": {"margin": 0.1, "all methods": {"on_each_atom's_sign": {"agree": 0, "disagree": 0, "too_close_to_tell": 2}, "on_each_pair's_order": {"agree": 0, "disagree": 0, "too_close_to_tell": 1}}, "LAK against r²SCAN": {"on_each_atom's_sign": {"agree": 0, "disagree": 0, "too_close_to_tell": 2}, "on_each_pair's_order": {"agree": 0, "disagree": 0, "too_close_to_tell": 1}, "mean_difference": -0.01, "mean_absolute_difference_as_percent_of_the_mean_size": null, "mean_absolute_difference_in_changes_between_atoms_as_percent_of_their_mean_size": null}, "PBEsol against r²SCAN": {"on_each_atom's_sign": {"agree": 0, "disagree": 0, "too_close_to_tell": 2}, "on_each_pair's_order": {"agree": 0, "disagree": 0, "too_close_to_tell": 1}, "mean_difference": 0.005, "mean_absolute_difference_as_percent_of_the_mean_size": null, "mean_absolute_difference_in_changes_between_atoms_as_percent_of_their_mean_size": null}}, "median minutes for one hole on 32 CPUs, with each functional starting from the last one's orbitals": {"PBEsol": 15.0, "r²SCAN": 11.7, "LAK": 16.8}, "run_times": ["single points of the ground state in VASP, in PBEsol, then r²SCAN, then LAK, 2 runs (276 to 277 atoms): 4,278 to 4,446 s each on 32 vCPUs (AMD EPYC, Intel Xeon).", "single points with a core hole in VASP, in PBEsol, then r²SCAN, then LAK, 6 runs (276 to 277 atoms): 2,118 to 5,785 s each on 32 vCPUs (AMD EPYC)."]}